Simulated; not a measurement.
{"material": "amorphous C₆₉Si₁₆N₁₅ at 3.260 g/cm³", "family": "covalent amorphous films", "design": {"base": "C", "second": "Si", "second_percent": 16, "third": "N", "third_percent": 15, "fourth": null, "fourth_percent": 0, "packing": 102}, "nominal_atomic_percent": {"C": 69.0, "N": 15.0, "Si": 16.0}, "method": "Learned potentials (NEPs) cooled 6 melts of about 100 atoms (starting temperature 4800 to 5400 K) at 11 to 43 K/ps, at the design's density. Of several coolings of each, the amorphous one of lowest energy was annealed by the learned potential PET-MAD. The amorphous ones were 4 from NEP89. r²SCAN+rVV10 then relaxed each glass's atoms at 0 K. Springs hindered gas molecules from forming while it was hot, and where there is Si they also hinder any O from bonding to C or H. The density is an input. So fast a quench leaves far more dangling bonds than a real film has, and the composition may really crystallise or unmix. VASP then calculated the cells in r²SCAN+rVV10 at one k-point, without spin. A cell counts as relaxed if no force is over 0.15 eV/Å. A learned potential proposes how the ions follow a strain or a field, and directions in which it slides are pinned. That can leave one cell's modulus a fifth too high. The moduli are Voigt's averages, an upper bound. Neighbours are counted within 0.4 Å of the sum of their covalent radii but not across four-membered rings, and their means are over the atoms other than hydrogen. The mean bond length averages each kind of bond's median, and leaves out bonds to hydrogen. The formation energy is from the elements' crystals and molecules, whose runs had their own cutoff and k-meshes, with no correction. The electrons' responses are plain r²SCAN's. The spectrum is of independent electrons on a finer mesh, with the empty bands raised by HSE06's shift. The index is at 633 nm, from ε∞ in a finite field, with that spectrum's dispersion. A defect's absorption can pull a cell's index below √ε∞.", "check_against_measurements": {"summary": "Against measurements on deposited films, at their measured densities, this method's mean error, and its root-mean-square error in a change, were: Young's modulus 15% high and 31% (9 cases, and 4 with no value); index 31% high and 76% (10 cases, and 7 with no value); dielectric constant κ 4% low and 23% (13 cases, and 1 with no value). Over amorphous materials of all sorts, they were 1% high and 2% for 50 bond lengths, and 1% high and 13% for 53 coordination numbers. The index did no better than predicting no change. No formation energy or thermal conductivity was compared.", "properties": {"Young's modulus": {"bar": "missed, with an error in a change of 31%, against a bar of 22% and 143% for predicting no change", "least_change_taken_as_resolved": "37%"}, "dielectric constant κ": {"bar": "missed, with an error in a change of 23%, against a bar of 15% and 40% for predicting no change", "least_change_taken_as_resolved": "27%"}, "mean bond length": {"bar": "missed, with an error in a change of 2.7% among films, against a bar of 2% and 22% for predicting no change", "least_change_taken_as_resolved": "4%"}, "mean coordination number": {"bar": "missed, with an error in a change of 13% (15% among films), against a bar of 10% and 69% for predicting no change", "least_change_taken_as_resolved": "17%"}}, "failed": {"refractive index": "an error in a change of 76%, against a bar of 3.5% and 18% for predicting no change"}}, "caution": "Some of these results are doubtful; see the notes after them.", "density_g_per_cm3": {"mean": 3.26, "standard_error": 0.0, "cells": 4}, "youngs_modulus_gpa": {"mean": 503.235, "standard_error": 6.851, "cells": 4}, "mean_coordination": {"mean": 3.7, "standard_error": 0.029, "cells": 4}, "mean_bond_length_angstrom": {"mean": 1.617, "standard_error": 0.003, "cells": 4}, "formation_energy_ev_per_atom": {"mean": 0.268, "standard_error": 0.013, "cells": 4}, "pressure_gpa": {"mean": 15.774, "standard_error": 0.979, "cells": 4}, "reuss_lower_bound_on_youngs_modulus_gpa": 483.327, "neighbours": {"C": {"C": {"number": 3.174, "median_distance_angstrom": 1.514}, "N": {"number": 0.091, "median_distance_angstrom": 1.438}, "Si": {"number": 0.399, "median_distance_angstrom": 1.879}}, "N": {"C": {"number": 0.417, "median_distance_angstrom": 1.438}, "Si": {"number": 2.7, "median_distance_angstrom": 1.716}}, "Si": {"C": {"number": 1.719, "median_distance_angstrom": 1.879}, "N": {"number": 2.531, "median_distance_angstrom": 1.716}, "Si": {"number": 0.156, "median_distance_angstrom": 2.547}}}, "notes_on_the_results": {"known_limit": "A later test found that the cells of amorphous C₆₉Si₁₆N₁₅ at 3.260 g/cm³ (a packing of 102) have partly unmixed. On average, C is 90% of the atoms in a cell's richer half and 43% in the other, where a random mix would give about 77% and 61%. The means over the cells may therefore depend on their size, and needn't be a uniform film's. ", "remarks": ["2 of the 6 melts ended with crystallites or stacked layers, and are left out.", "Cell 4 gave no response to a field. Its gap in r²SCAN is under 0.25 eV, which is too narrow for a finite field.", "Cell 3's response to a field is kept, but is doubtful. Its gap in r²SCAN is under 0.25 eV on the spectrum's finer mesh, and defect levels often inflate such a cell's ε∞, which here is 9.7.", "HSE06's highest filled and lowest empty levels at Γ, which may be a defect's, lie 0.60, 0.37 eV apart in the cells. It puts the six levels on each side of the gap 0.72 eV further apart, on average, than r²SCAN does."]}, "run_times": ["melt and quenches on learned NEPs in LAMMPS, and an anneal on PET-MAD-S 1.6, 6 runs (97 to 103 atoms): 6,435 to 7,339 s each on 4 vCPUs (AMD EPYC).", "r²SCAN+rVV10 relaxation in VASP, 4 runs (97 to 103 atoms): 288 to 493 s each on 16 vCPUs (AMD EPYC, Intel Xeon).", "r²SCAN response to a field in VASP (97 atoms): 1,256 s on 16 vCPUs (AMD EPYC).", "r²SCAN+rVV10 force constants in VASP (97 atoms): 952 s on 16 vCPUs (AMD EPYC).", "r²SCAN+rVV10 elastic constants in VASP, 4 runs (97 to 103 atoms): 409 to 2,700 s each on 16 vCPUs (AMD EPYC).", "HSE06 levels in VASP, 2 runs (97 to 103 atoms): 87 to 103 s each on 16 vCPUs (AMD EPYC).", "r²SCAN optical spectrum in VASP, 2 runs (97 to 103 atoms): 253 to 479 s each on 16 vCPUs (AMD EPYC).", "r²SCAN response to a field in VASP, with no result: 48 s on 16 vCPUs (AMD EPYC)."]}